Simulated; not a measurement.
{"formula": "Ni3Ga2S2", "space_group": "R-3m", "property": "magnetic ground state among collinear orders", "method": {"name": "r²SCAN", "program": "dft", "known_error": "On metals of V to Ni other than oxides and halides in our tests, it told rightly whether a magnet has a net moment or is an antiferromagnet in 82 of 96, made strong magnets' net moments 14% too large on average, and gave moments to 13 of 22 that have no magnetic order. Its competing phases and elements may have used any of our builds. Put on one zero, their energies agreed within 0.13 meV per atom in nine of ten, but about one magnetic run in fifty ended in another state."}, "notes": ["The moments are spins alone, and a site's is that within a sphere whose radius is about 0.4 of its atom's shortest bond.", "Moments that are too large can reverse the polarisation's sign, as they do in iron.", "In our tests r²SCAN made most magnetic metals' net moments too large, a few by over half. A weak moment can be several times too large, and even a large one may not be real."], "caution": "Some of these results are doubtful; see the notes after them.", "values": {"magnetic_order": "ferromagnetic", "kind_of_order_is_decided_in_this_method": false, "net_moment_μB_per_formula_unit": 0.41, "magnetisation_T": 0.049, "site_moments_μB": {"Ni": 0.13}, "spin_polarisation_at_fermi_level_percent": -25, "list_of_orders": [{"order": "parallel spins", "energy_meV_per_magnetic_atom": 0}, {"order": "no moments", "energy_meV_per_magnetic_atom": 2.3}]}, "structure": {"cell": {"a": 5.171, "c": 12.829}, "sites": [["Ni", "9d", 0.5, 0, 0.5], ["Ga", "3a", 0, 0, 0], ["Ga", "3b", 0, 0, 0.5], ["S", "6c", 0, 0, 0.2858]], "relaxed_in": "r²SCAN", "starting_structure": "a calculated one from the Alexandria database"}, "ground_state": {"method": "r²SCAN", "program": "dft", "energy_above_hull_meV_per_atom": 106}, "notes_on_the_results": {"notes": ["By their coarse meshes of k-points, the list's energies can be several meV off.", "The polarisation is averaged over about 0.1 eV, and is negative since it favours the minority spin.", "The magnetic order is undecided, since the lowest states are too close to rank with confidence. One of them has no moments, and the values are for another. DFT often gives a metal weak moments that the real one lacks, so this one's may not be real.", "This is the lowest state found from seven collinear starts. The list's distances and energies, per Ni, are from rougher runs with fewer k-points, on the structure relaxed from parallel spins. With the full k-points, and relaxed only where that promised a gain, the best other state lies 0.4 meV per Ni higher."]}}